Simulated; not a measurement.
{"material": "amorphous Sn₄₄Ga₂₉In₂₇ oxide", "family": "amorphous oxide semiconductors", "design": {"base": "Sn", "second": "Ga", "second_percent": 29, "third": "In", "third_percent": 27, "fourth": null, "fourth_percent": 0}, "nominal_atomic_percent": {"Ga": 10.66, "In": 9.93, "O": 63.24, "Sn": 16.18}, "method": "One cell of this glass, which learned potentials quenched from the melt and DFT then relaxed. One cell's values scatter about the glass's. Springs kept the hot anions from pairing. So fast a quench leaves more disorder than a real glass has, and the composition may really crystallise or unmix. VASP then calculated the cells in r²SCAN+rVV10 at one k-point, without spin. A cell counts as relaxed if no force is over 0.15 eV/Å. A learned potential proposes how the ions follow a strain or a field, and directions in which it slides are pinned. That can leave one cell's modulus a fifth too high. The moduli are Voigt's averages, an upper bound. Neighbours are counted within 1.32 times the cation's usual distance to its three nearest anions, and their means are over the cations. The mean bond length averages each kind of bond's median. The formation energy is from the elements' crystals and molecules, whose runs had their own cutoff and k-meshes, with no correction. The electrons' responses are plain r²SCAN's. ε∞ is from our DFT code, by perturbation theory on a 3×3×3 mesh, with the cells as VASP had relaxed them. The ions' part of κ is VASP's, with Born charges from a finite field at one k-point. The spectrum is VASP's, of independent electrons on a 3×3×3 mesh, with the empty bands raised by HSE06's shift. Tauc's line is fitted where α is 30,000 to 200,000 per cm, and no gap is given where it ends well below the cells' lowest transitions. The index is at 633 nm, from our DFT code's ε∞, with that spectrum's dispersion.", "check_against_measurements": {"summary": "Against measurements on dense films and bulk glasses of oxides and oxynitrides, this method's mean error, and its root-mean-square error in a change, were: density 1% low and 5% (45 cases); Young's modulus 18% low and 21% (29 cases); index 1% high and 3% (34 cases); dielectric constant κ 3% low and 37% (76 cases); Tauc gap 13% low and 23% (31 cases, and 1 with no value). Over amorphous materials of all sorts, they were 1% high and 2% for 50 bond lengths, and 1% high and 13% for 53 coordination numbers. No formation energy or thermal conductivity was compared. Those cases had ε∞ from VASP's finite field at one k-point, so the index and κ with our DFT code's ε∞ haven't been compared with measurements.", "properties": {"density": {"bar": "met", "least_change_taken_as_resolved": "12%"}, "Young's modulus": {"bar": "missed, with an error in a change of 21% (23% among films), against a bar of 11% and 64% for predicting no change", "least_change_taken_as_resolved": "26%"}, "refractive index": {"bar": "missed, with an error in a change of 4.1% among films, against a bar of 3.5% and 19% for predicting no change", "least_change_taken_as_resolved": "7%"}, "dielectric constant κ": {"bar": "missed, with an error in a change of 37% (45% among films), against a bar of 15% and 90% for predicting no change", "least_change_taken_as_resolved": "57%"}, "mean bond length": {"bar": "missed, with an error in a change of 2.7% among films, against a bar of 2% and 22% for predicting no change", "least_change_taken_as_resolved": "4%"}, "mean coordination number": {"bar": "missed, with an error in a change of 13% (15% among films), against a bar of 10% and 69% for predicting no change", "least_change_taken_as_resolved": "17%"}}}, "atoms_in_the_cell": {"Ga": 10, "In": 10, "O": 62, "Sn": 16}, "density_g_per_cm3": 6.487, "youngs_modulus_gpa": 133.079, "mean_coordination": 5.556, "mean_bond_length_angstrom": 2.059, "formation_energy_ev_per_atom": -1.83, "static_dielectric_constant": 14.098, "refractive_index": 2.118, "bulk_modulus_gpa": 122.691, "shear_modulus_gpa": 50.438, "electronic_dielectric_constant": 4.27, "hse06_gap_between_levels_at_gamma_ev": 2.552, "failures": [], "structure_from_the_learned_potential": {"cubic_cell_side_angstrom": 10.692, "positions_angstrom": {"Ga": [[0.811, 4.144, 10.006], [3.712, 3.558, 4.42], [5.572, 5.37, 6.826], [8.284, 9.677, 4.604], [5.672, 1.993, 6.02], [10.191, 7.165, 3.78], [1.695, 2.82, 1.973], [3.932, 0.739, 2.783], [5.599, 8.784, 3.627], [0.497, 0.014, 2.906]], "In": [[4.087, 3.383, 0.173], [9.081, 4.666, 1.663], [0.47, 1.165, 7.839], [7.843, 0.429, 7.783], [3.846, 8.94, 0.454], [2.818, 0.147, 5.595], [9.12, 4.909, 6.387], [8.388, 8.516, 1.388], [3.668, 0.487, 8.782], [2.827, 7.233, 8.194]], "O": [[10.001, 3.355, 0.159], [10.451, 0.29, 9.693], [1.249, 2.754, 8.993], [9.636, 6.853, 7.445], [4.409, 7.593, 9.653], [8.986, 4.432, 8.394], [6.747, 2.335, 7.556], [1.106, 3.758, 6.468], [9.61, 3.579, 4.74], [7.451, 7.122, 8.922], [9.492, 8.145, 10.322], [9.588, 8.402, 5.005], [7.271, 5.928, 6.303], [4.005, 2.585, 8.989], [1.888, 7.546, 6.095], [2.49, 1.484, 7.177], [9.657, 0.304, 3.988], [8.412, 2.545, 2.053], [2.211, 0.074, 3.556], [2.001, 2.925, 3.799], [10.415, 5.928, 5.098], [0.976, 8.249, 8.599], [5.824, 1.222, 2.336], [2.145, 4.215, 0.736], [0.45, 4.76, 2.556], [6.723, 8.597, 5.529], [9.288, 6.796, 2.259], [6.609, 9.39, 8.028], [9.133, 9.422, 7.358], [0.869, 10.358, 6.33], [3.278, 1.92, 1.493], [2.463, 5.206, 8.703], [4.812, 4.001, 3.004], [4.606, 6.95, 6.863], [1.262, 7.415, 3.283], [5.124, 10.55, 10.222], [4.256, 1.691, 4.508], [8.004, 1.594, 9.693], [3.425, 6.585, 2.349], [4.498, 9.641, 2.326], [0.389, 1.542, 1.826], [4.874, 0.453, 6.706], [2.778, 5.226, 4.695], [10.56, 9.543, 1.635], [6.346, 7.419, 1.133], [3.386, 9.343, 7.7], [4.058, 9.08, 4.906], [6.166, 2.858, 0.196], [8.17, 10.605, 0.891], [6.967, 2.761, 4.801], [9.39, 1.74, 7.004], [7.526, 0.38, 5.564], [7.85, 5.19, 10.573], [1.95, 7.817, 0.445], [2.411, 10.258, 10.295], [0.173, 5.783, 10.545], [4.905, 5.226, 0.533], [7.19, 4.921, 2.671], [7.332, 9.18, 3.114], [5.198, 6.998, 4.005], [4.539, 3.781, 6.231], [5.841, 4.873, 8.629]], "Sn": [[9.551, 1.426, 0.491], [7.3, 3.504, 9.179], [5.973, 6.421, 10.039], [5.415, 5.915, 2.344], [9.259, 6.323, 9.443], [6.611, 3.005, 2.835], [3.029, 7.209, 4.408], [1.584, 6.222, 1.552], [8.854, 1.809, 5.068], [0.87, 4.383, 4.608], [0.619, 9.211, 10.389], [2.688, 3.494, 7.681], [0.202, 8.521, 6.744], [5.096, 9.063, 6.75], [7.813, 7.885, 7.112], [6.492, 0.865, 0.449]]}}, "structure_relaxed_by_dft": {"cubic_cell_side_angstrom": 10.664, "positions_angstrom": {"Ga": [[0.842, 4.148, 9.957], [3.703, 3.535, 4.407], [5.546, 5.352, 6.794], [8.265, 9.669, 4.589], [5.665, 1.969, 5.99], [10.162, 7.154, 3.753], [1.679, 2.829, 1.981], [3.934, 0.721, 2.776], [5.604, 8.744, 3.654], [0.498, 10.661, 2.897]], "In": [[4.082, 3.366, 0.184], [9.073, 4.653, 1.65], [0.462, 1.168, 7.809], [7.813, 0.436, 7.765], [3.839, 8.903, 0.468], [2.799, 0.144, 5.573], [9.081, 4.904, 6.352], [8.361, 8.491, 1.369], [3.635, 0.494, 8.777], [2.802, 7.215, 8.186]], "O": [[9.992, 3.352, 0.147], [10.417, 0.286, 9.659], [1.284, 2.709, 8.994], [9.607, 6.841, 7.414], [4.39, 7.572, 9.62], [8.964, 4.423, 8.355], [6.733, 2.348, 7.53], [1.089, 3.774, 6.482], [9.592, 3.578, 4.709], [7.424, 7.091, 8.883], [9.453, 8.126, 10.276], [9.562, 8.383, 4.987], [7.239, 5.924, 6.259], [4.024, 2.58, 8.965], [1.877, 7.514, 6.085], [2.484, 1.487, 7.135], [9.635, 0.311, 3.985], [8.415, 2.53, 2.065], [2.214, 0.05, 3.54], [1.984, 2.888, 3.824], [10.388, 5.921, 5.081], [0.956, 8.225, 8.576], [5.826, 1.205, 2.342], [2.158, 4.22, 0.741], [0.472, 4.73, 2.557], [6.683, 8.599, 5.51], [9.271, 6.767, 2.228], [6.587, 9.359, 8.022], [9.094, 9.411, 7.316], [0.859, 10.328, 6.305], [3.268, 1.917, 1.502], [2.414, 5.181, 8.704], [4.793, 3.988, 2.984], [4.574, 6.932, 6.854], [1.271, 7.406, 3.268], [5.104, 10.515, 10.205], [4.258, 1.665, 4.501], [7.988, 1.597, 9.663], [3.43, 6.588, 2.338], [4.503, 9.596, 2.334], [0.401, 1.522, 1.808], [4.863, 0.449, 6.721], [2.771, 5.213, 4.673], [10.525, 9.484, 1.636], [6.329, 7.409, 1.124], [3.344, 9.323, 7.7], [4.036, 9.053, 4.907], [6.164, 2.854, 0.225], [8.159, 10.579, 0.891], [6.946, 2.794, 4.781], [9.361, 1.747, 6.967], [7.474, 0.405, 5.538], [7.826, 5.17, 10.54], [1.949, 7.784, 0.419], [2.395, 10.238, 10.294], [0.165, 5.774, 10.527], [4.893, 5.214, 0.532], [7.182, 4.919, 2.655], [7.327, 9.144, 3.098], [5.19, 6.95, 4.026], [4.514, 3.77, 6.217], [5.818, 4.857, 8.601]], "Sn": [[9.534, 1.429, 0.481], [7.286, 3.504, 9.155], [5.951, 6.405, 10.009], [5.41, 5.902, 2.341], [9.234, 6.304, 9.409], [6.599, 3.003, 2.806], [3.026, 7.195, 4.404], [1.595, 6.205, 1.543], [8.815, 1.822, 5.036], [0.872, 4.373, 4.613], [0.61, 9.186, 10.362], [2.693, 3.478, 7.663], [0.195, 8.494, 6.719], [5.06, 9.044, 6.76], [7.782, 7.869, 7.085], [6.479, 0.855, 0.45]]}}, "run_times": ["r²SCAN response to a field in our DFT code, 4 runs (98 atoms): 28 to 32 s each on one H100."]}